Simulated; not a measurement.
{"formula": "Cs2HgSb4S8", "space_group": "P-1", "property": "effective masses", "method": {"name": "r²SCAN+rVV10 without spin–orbit coupling or phonons, as the bare bands' conductivity masses, averaged over each edge's carriers at 300 K", "program": "The DFT code and BoltzTraP2 26.3.1", "known_error": "In our tests against HSE06 with spin–orbit coupling, r²SCAN's mean masses were 8% off for the electrons of 12 semiconductors and 13% off for the holes of nine, which were mostly too light."}, "notes": ["A carrier's mass is the harmonic mean over directions.", "The distance to the next band is the least at one k-point, among the states within 0.1 eV of the edge.", "Spin–orbit coupling on its heavy atoms can change the masses markedly.", "Coordinates of k are in the reciprocal axes of the conventional cell.", "The remaining notes are on the crystal's structure and ground state.", "The gap in r²SCAN+rVV10 is typically 20 to 30% too narrow, by our tests."], "structure": {"cell": {"a": 7.397, "b": 10.677, "c": 11.761, "alpha": 99.04, "beta": 92.97, "gamma": 92.27}, "sites": [["Cs", "2i", 0.2286, 0.3979, 0.379], ["Cs", "2i", 0.245, 0.9758, 0.6168], ["Hg", "2i", 0.3093, 0.3398, 0.7213], ["Sb", "2i", 0.0966, 0.3271, 0.9943], ["Sb", "2i", 0.2085, 0.7567, 0.2803], ["Sb", "2i", 0.2904, 0.0387, 0.109], ["Sb", "2i", 0.3946, 0.67, 0.9442], ["S", "2i", 0.0117, 0.2565, 0.5808], ["S", "2i", 0.0321, 0.1765, 0.1305], ["S", "2i", 0.1749, 0.5396, 0.8054], ["S", "2i", 0.2437, 0.9921, 0.307], ["S", "2i", 0.2923, 0.1846, 0.883], ["S", "2i", 0.3468, 0.4651, 0.1075], ["S", "2i", 0.4569, 0.7228, 0.4146], ["S", "2i", 0.4734, 0.8067, 0.7981]], "relaxed_in": "r²SCAN+rVV10", "starting_structure": "a measured one from the Crystallography Open Database"}, "values": {"electron_mass_mₑ": 1.2, "electron_masses_by_direction_mₑ": {"at 5° from [1−10]": 0.59, "at 17° from [110]": 1.4, "at 5° from c": 5.8}, "electron_density_of_states_mass_mₑ": 1.6, "effective_density_of_conduction_states_at_300_K_per_cm3": 5.2e+19, "conduction_bottom_at": "zone-boundary point k = (0.5, −0.5, 0)", "distance_to_the_next_conduction_band_eV": 0.18, "hole_mass_mₑ": 2.1, "hole_masses_by_direction_mₑ": {"at 5° from the normal to the bc plane": 0.83, "at 9° from [011]": 5.0, "at 2° from [01−1]": 19}, "hole_density_of_states_mass_mₑ": 3.7, "effective_density_of_valence_states_at_300_K_per_cm3": 1.8e+20, "valence_top_at": "zone-boundary point k = (0, 0, 0.5)", "distance_to_the_next_valence_band_eV": 0.0}, "ground_state": {"method": "r²SCAN+rVV10", "program": "dft", "energy_above_hull_meV_per_atom": 5, "magnetic_order": "none"}, "run_times": {"this_property": ["r²SCAN+rVV10 single point with band energies, 7 runs (30 atoms, 12 k-points): from 10 s (bands at 1 k-point) to 2.4 min (bands at 320 k-points) on 16 vCPUs (AMD EPYC), summing to 9.7 min.", "BoltzTraP2, band interpolation and Boltzmann transport (30 atoms, 10 bands, 521 irreducible k-points): 15 s on 4 vCPUs (AMD EPYC).", "Together these used 2.6 vCPU-hours."]}}